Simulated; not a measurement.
{"formula": "Cs2SeS4", "space_group": "C2/m", "property": "spin–orbit splittings at the band edges", "method": {"name": "r²SCAN with spin–orbit coupling", "program": "dft", "known_error": "In our tests on 11 semiconductors with no atom heavier than tellurium, r²SCAN's split-off energies were typically 5% under the measured ones (in Carrier and Wei, arXiv:cond-mat/0403409), while its gaps are usually too narrow, and its spin splittings have had only one test against measurement (Sakano et al., arXiv:1205.3005)."}, "notes": ["The bands, and so the gap, were made self-consistent with spin–orbit coupling, with no atom moved.", "The crystal has an inversion, which with time reversal keeps every level twofold, so no band's spins are split.", "Coordinates of k are in the reciprocal axes of the conventional cell.", "The remaining notes are on the crystal's structure and ground state.", "The gap in r²SCAN+rVV10 is typically 20 to 30% too narrow, by our tests."], "values": {"r²SCAN_gap_without_the_coupling_eV": 1.65, "r²SCAN_gap_with_the_coupling_eV": 1.64, "valence_top_at": "near k = (0.52, 0.56, −0.3)", "conduction_bottom_at": "zone-boundary point k = (1, 0, −0.5)", "valence_spin_splitting_meV": 0, "valence_spin_splitting_coefficient_α_eV_Å": 0, "conduction_spin_splitting_meV": 0, "conduction_spin_splitting_coefficient_α_eV_Å": 0}, "structure": {"cell": {"a": 11.49, "b": 8.223, "c": 4.914, "beta": 114.33}, "sites": [["Cs", "4i", 0.3166, 0, 0.6583], ["Se", "2a", 0, 0, 0], ["S", "8j", 0.0643, 0.2213, 0.7198]], "relaxed_in": "r²SCAN+rVV10", "starting_structure": "a calculated one, made by putting other elements into a structure from the Materials Project or the Crystallography Open Database and relaxing it with the learned potential PET-OMat"}, "ground_state": {"method": "r²SCAN+rVV10", "program": "dft", "energy_above_hull_meV_per_atom": 28, "magnetic_order": "none"}, "notes_on_the_results": {"notes": ["Without the coupling, neither edge is a threefold level that lies clear of the other bands, so no split-off energy is given."]}, "run_times": {"this_property": ["r²SCAN single point, 2 runs (7 atoms): 7 s (45 k-points) and 19 s (192 k-points) on 4 vCPUs (Intel Xeon).", "r²SCAN single point with band energies, 3 runs (7 atoms, 45 k-points): from 9 s (bands at 17 k-points) to 19 s (bands at 107 k-points) on 4 vCPUs (Intel Xeon), summing to 41 s.", "r²SCAN+SOC single point with band energies (7 atoms, 45 k-points, with a search for the band edges over many further k-points): 15 s on 16 vCPUs (Intel Xeon).", "Together these used 8.5 vCPU-minutes."]}}